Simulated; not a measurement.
{"formula": "Cs3Rb2NpF9", "space_group": "P-3m1", "property": "effective masses", "method": {"name": "r²SCAN without spin–orbit coupling or phonons, as the bare bands' conductivity masses, averaged over each edge's carriers at 300 K", "program": "The DFT code and BoltzTraP2 26.3.1"}, "notes": ["A carrier's mass is the harmonic mean over directions.", "The distance to the next band is the least at one k-point, among the states within 0.1 eV of the edge.", "The masses are averaged over magnetic domains.", "The moments are held in their order, which a real crystal may have lost at 300 K. Another order, even of nearly the same energy, can halve or double a heavy mass.", "Values are capped at 50 mₑ. A heavier mass is only rough, and the interpolation's noise can make it far too light.", "In reality an actinide's 5f bands are much changed by spin–orbit coupling and by correlation, which are left out, so the figures for any edge that is made of them are only a rough guide.", "The remaining notes are on the crystal's structure and ground state.", "A partly filled 5f shell has several states in r²SCAN, and a calculation can end in one that is up to 0.1 eV per atom above the lowest, with another gap and another ranking of the magnetic orders.", "The ground state's moments on neptunium are the spins alone, without the orbital moments that spin–orbit coupling brings. The real moments on neptunium, and their order, may be quite different, or they may vanish.", "r²SCAN puts the filled 5f levels of neptunium too high and the empty ones too low, so the real gap may be much wider than r²SCAN's, as it was by 1.5 to 2 eV in our tests of three dioxides.", "With spin–orbit coupling a gap in r²SCAN is usually too narrow, so it needn't be nearer the real one than the gap without.", "r²SCAN can choose the wrong magnetic order, or give one to a crystal that really has none."], "caution": "Some of these results are doubtful; see the notes after them.", "structure": {"cell": {"a": 7.085, "c": 8.769}, "sites": [["Cs", "1a", 0, 0, 0], ["Cs", "2d", "1/3", "2/3", 0.2295], ["Rb", "2d", "1/3", "2/3", 0.8044], ["Np", "1b", 0, 0, 0.5], ["F", "3e", 0.5, 0, 0], ["F", "6i", 0.1403, 0.8597, 0.6497]], "relaxed_in": "r²SCAN", "starting_structure": "a calculated one from the Alexandria database"}, "values": {"electron_mass_mₑ": "over 50", "electron_masses_by_direction_mₑ": {"in the ab plane": "over 50", "along c": "over 50"}, "electron_density_of_states_mass_mₑ": 21, "effective_density_of_conduction_states_at_300_K_per_cm3": 2.3e+21, "distance_to_the_next_conduction_band_of_its_spin_eV": 0.22, "hole_mass_mₑ": "over 50", "hole_masses_by_direction_mₑ": {"in the ab plane": "over 50", "along c": "over 50"}, "hole_density_of_states_mass_mₑ": 34, "effective_density_of_valence_states_at_300_K_per_cm3": 5e+21, "distance_to_the_next_valence_band_of_its_spin_eV": 0.0}, "ground_state": {"method": "r²SCAN", "program": "dft", "energy_above_hull_meV_per_atom": 47, "magnetic_order": "antiferromagnetic", "kind_of_order_is_decided_in_this_method": false}, "notes_on_the_results": {"notes": ["Electrons: 35000 mₑ in the ab plane and 1200 along c, with a harmonic mean of 3300. Their density-of-states mass, with all bands and valleys, is 20.6 mₑ. At the edge's own wavevector, the next band of its spin lies 0.22 eV higher. Among the states within 0.1 eV of the edge, that vertical distance is no smaller.", "Holes: 9600 mₑ in the ab plane and 6400 along c, with a harmonic mean of 8200. Their density-of-states mass, with all bands and valleys, is 34.0 mₑ. Two bands of one spin meet at the edge, to within 5 meV.", "The gap of these bands, 2.03 eV, is well under HSE06's, 4.20, so their edges may be other states than the real ones, or have other shapes.", "The magnetic cell is twice as large as the crystal's primitive cell. That folds the bands, so the next band can be the same one, brought from another wavevector.", "The interpolation failed our checks on a uniform k-mesh of 72 points, so these masses are from one of 540, with any finer points near the band edges.", "The remaining notes are on the crystal's structure and ground state.", "The magnetic order is undecided, since the states that were compared may fill their orbitals differently."], "on_the_method": {"known_error": "We have no test on magnets or on bands as narrow as its electrons' and holes', whose masses depend strongly on the functional, and whose real carriers often hop as small polarons."}}, "run_times": {"this_property": ["r²SCAN single point with band energies, 19 runs (30 atoms, 18 k-points, spin-polarised): from 64 s (bands at 26 k-points) to 13 min (bands at 320 k-points) on 16 vCPUs (Intel Xeon), summing to 1.8 h.", "BoltzTraP2, band interpolation and Boltzmann transport, 3 runs (30 atoms, 16 bands): from 4 s (26 irreducible k-points) to 7 s (63 irreducible k-points) on 4 vCPUs, summing to 15 s.", "Together these used 29 vCPU-hours."]}}